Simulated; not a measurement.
{"formula": "Rb2CeYS4", "space_group": "P2/m", "property": "effective masses", "method": {"name": "r²SCAN+rVV10 without spin–orbit coupling or phonons, as the bare bands' conductivity masses, averaged over each edge's carriers at 300 K", "program": "The DFT code and BoltzTraP2 26.3.1", "known_error": "We have no test on magnets or on bands as narrow as its holes', whose masses depend strongly on the functional, and whose real carriers often hop as small polarons."}, "notes": ["A carrier's mass is the harmonic mean over directions.", "The distance to the next band is the least at one k-point, among the states within 0.1 eV of the edge.", "A density-of-states mass is that of one band with both spins which would hold as many carriers.", "The moments are held in their order, which a real crystal may have lost at 300 K. Another order, even of nearly the same energy, can halve or double a heavy mass.", "Values are capped at 50 mₑ. A heavier mass is only rough, and the interpolation's noise can make it far too light.", "Coordinates of k are in the reciprocal axes of the conventional cell.", "The remaining notes are on the crystal's structure and ground state.", "r²SCAN leaves the 4f electron of trivalent Ce at the Fermi level, which can make an insulator a metal. A partly filled 4f shell has several states in r²SCAN, and a calculation can end in one that is up to 0.1 eV per atom above the lowest.", "Beside the open 4f shell of trivalent Ce, Eu or Yb, the gap in r²SCAN+rVV10 usually opens at the 4f levels, and was 4 to 8 times too narrow in our tests on five oxides.", "r²SCAN+rVV10 can choose the wrong magnetic order, or give one to a crystal that really has none."], "caution": "Some of these results are doubtful; see the notes after them.", "structure": {"cell": {"a": 7.183, "b": 4.143, "c": 7.973, "beta": 107.42}, "sites": [["Rb", "1a", 0, 0, 0], ["Rb", "1e", 0.5, 0.5, 0], ["Ce", "1f", 0, 0.5, 0.5], ["Y", "1g", 0.5, 0, 0.5], ["S", "2m", 0.2418, 0, 0.698], ["S", "2n", 0.2767, 0.5, 0.3051]], "relaxed_in": "r²SCAN+rVV10", "starting_structure": "a calculated one from the Alexandria database"}, "values": {"electron_mass_mₑ": 0.77, "electron_masses_by_direction_mₑ": {"along b": 0.74, "at 8° from the normal to the bc plane": 0.75, "at 8° from c": 0.82}, "electron_density_of_states_mass_mₑ": 0.79, "effective_density_of_conduction_states_at_300_K_per_cm3": 1.8e+19, "conduction_bottom_at": "zone-boundary point k = (0.5, 0.5, −0.5)", "distance_to_the_next_conduction_band_of_its_spin_eV": 0.01, "distance_to_the_conduction_bottom_of_the_other_spin_eV": 0.07, "hole_mass_mₑ": "over 50", "hole_masses_by_direction_mₑ": {"along b": 17, "at 10° from [101]": "over 50", "at 16° from [10−1]": "over 50"}, "hole_density_of_states_mass_mₑ": 14, "effective_density_of_valence_states_at_300_K_per_cm3": 1.3e+21, "valence_top_at": "zone-boundary point k = (0.5, 0.5, −0.5)", "distance_to_the_next_valence_band_of_its_spin_eV": 2.0, "distance_to_the_valence_top_of_the_other_spin_eV": 2.03}, "ground_state": {"method": "r²SCAN+rVV10", "program": "dft", "energy_above_hull_meV_per_atom": 7, "magnetic_order": "ferromagnetic", "kind_of_order_is_decided_in_this_method": false}, "notes_on_the_results": {"notes": ["Holes, whose edge lies at the zone-boundary point k = (0.5, 0.5, −0.5): 17.1 mₑ along b, 1100 at 10° from [101] and 1600 at 16° from [10−1], with a harmonic mean of 50. Their density-of-states mass, that of one band with both spins which would hold as many carriers as all their valleys do, is 14.0 mₑ. At the edge's own wavevector, the next band of its spin lies 2.31 eV lower. Among the states within 0.1 eV of the edge, that vertical distance falls to about 2.00 eV. The other spin's edge lies about 2.03 eV lower.", "The gap of these bands, 0.69 eV, is well under HSE06's, 2.87, so their edges may be other states than the real ones, or have other shapes.", "The conduction band may be cerium's 4f, which r²SCAN misplaces.", "The remaining notes are on the crystal's structure and ground state.", "The magnetic order is undecided, since the lowest states are too close to rank with confidence.", "The gap depends on the order: in r²SCAN+rVV10 and on the same k-points, another state, with opposed spins and no net moment, has a gap that is 0.08 eV wider."]}, "run_times": {"this_property": ["r²SCAN+rVV10 single point with band energies, 6 runs (8 atoms, 210 k-points, spin-polarised): from 50 s (bands at 1 k-point) to 91 s (bands at 74 k-points) on 16 vCPUs (AMD EPYC), summing to 6.7 min.", "BoltzTraP2, band interpolation and Boltzmann transport (8 atoms, 8 bands, 579 irreducible k-points): 6 s on 4 vCPUs (AMD EPYC).", "Together these used 1.8 vCPU-hours."]}}